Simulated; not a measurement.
{"formula": "Sc2Ni2In", "space_group": "P4/mbm", "property": "optical response and colour of a metal", "method": {"name": "r²SCAN", "program": "dft", "known_error": "In our tests on 21 metals, its reflectance near 633 nm missed the measured one by 4 percentage points in the median, but by 19 to 28 in copper, TiN and AuAl₂, and in an earlier test by 38 in VN."}, "notes": ["The spectrum is that of independent particles, without local fields or spin–orbit coupling. The free electrons' damping isn't calculated, but taken as 0.1 eV. The transitions between bands are smeared by 0.1 eV, and their lifetimes, which would smooth peaks and dips, are left out.", "A reflectance is a flat surface's at normal incidence, and the colour is that of its mirror reflection in daylight. They and ε are means over polarisations. The film is free-standing and has that mean ε, and the sunlight is AM1.5G. The sphere is far smaller than the wavelength, and a value for a range is a mean over photon energy. The dip is the lowest clear local minimum from 390 to 750 nm, and its place is only rough.", "The lowest plasmon is taken as the first energy at which ε₁ rises through zero with an ε₂ under 2, or under 5 if that zero is sharp. The strongest peak of energy loss can lie far higher. Over 8 eV ε₁ often grazes zero, so the plasmon can be many eV wide, and another zero could have counted. Its energy hasn't been tested against measurement.", "The remaining notes are on the crystal's structure and ground state.", "A real form can lie above another if it is made at high pressure or temperature. DFT can also misrank two forms, as r²SCAN puts rutile above anatase, and hcp Co above bcc."], "caution": "The crystal's structure or ground state is in some doubt; see the notes after the results.", "values": {"unscreened_plasma_energy_of_free_electrons_eV": 3.54, "least_unscreened_plasma_energy_over_polarisations_eV": 2.75, "polarisation_of_plasmon_and_onset": "along c", "lowest_plasmon_eV": 13.64, "interband_onset_eV": null, "reflectance_percent": {"450 nm": 52, "550 nm": 53, "633 nm": 57, "650 nm": 58}, "permittivity_at_633_nm": {"ε1": -3.5, "ε2": 19}, "dip_in_reflectance": {"wavelength_nm": 490, "reflectance_percent": 51}, "interband_ε2": {"0.5 eV": 94, "0.75 eV": 55, "1 eV": 43, "1.25 eV": 30, "1.5 eV": 20, "2 eV": 18, "3 eV": 15, "5 eV": 7.3}, "plasmonic_quality_−ε1/ε2_at_633_nm": 0.18, "colour_CIELAB": {"L*": 78, "a*": 3, "b*": 1, "C*": 3}, "sunlight_absorbed_by_an_opaque_piece_percent": 38, "daylight_through_a_10_nm_film_percent": 26, "width_of_hyperbolic_range_eV": 0.0, "absorption_of_a_small_sphere_in_water_um2_per_um3": {"400 to 700 nm": 17, "700 to 1350 nm": 4.9}, "mean_interband_ε2_from_800_to_2500_nm": 44}, "structure": {"cell": {"a": 7.143, "c": 3.31}, "sites": [["Sc", "4g", 0.1706, 0.6706, 0], ["Ni", "4h", 0.3773, 0.8773, 0.5], ["In", "2b", 0, 0, 0.5]], "relaxed_in": "r²SCAN", "starting_structure": "a calculated one from the Materials Project"}, "ground_state": {"method": "r²SCAN", "program": "dft", "energy_above_hull_meV_per_atom": 14, "magnetic_order": "none"}, "notes_on_the_results": {"notes": ["The free electrons' plasma energy is 3.54 eV (2.7 across c and 4.7 along c). The plasmon is given for light polarised along c, where the crystal conducts best. That polarisation's ε₁ first rises through zero at 2.21 eV, but with an ε₂ of 12 that is too damped to count as a plasmon. The lowest zero that is sharp, or has little loss, is the plasmon at 13.64 eV.", "For light polarised along c, the ε₂ of the transitions between bands is already over 1 at 0.3 eV, the lowest energy that is looked at, so no onset is given. A clear window, in which it stays under 1 just above the plasmon, is looked for only where the plasmon lies under 5 eV.", "At 633 nm, depending on the polarisation, it reflects 58% across c and 56% along c, a contrast of 2 points.", "The absorption of a small sphere of it in water has no strong, clear peak between 0.5 and 5 eV, but rises to 62 μm² per μm³ by 5 eV. The sphere's plasmon needs ε₁ near −3.5 and a small ε₂.", "From 2.22 eV to 2.47 eV, ε₁ is negative for one polarisation and positive for another, and that is the widest of several such stretches. But to count as hyperbolic it has to be larger in size than ε₂ in both, and no such range is 0.05 eV wide. Within that stretch it comes nearest at 2.32 eV, where ε is −4.1 + 16i across c and 1.1 + 14i along c.", "The remaining notes are on the crystal's structure and ground state.", "Another structure of this formula, one built by analogy with a form of Lu₂Ni₂In, in space group Cmmm, lies 9 meV per atom below the crystal."]}, "run_times": {"this_property": ["r²SCAN single point with independent-particle optics (10 atoms, 350 k-points, 91 empty bands): 44 min on 4 vCPUs (AMD EPYC)."]}}